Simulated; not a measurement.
{"series": "Mo on Zn in ZnO", "what_changes": "the dopant's concentration, and with it the shape of its ordered array", "about": "These values are gathered from the members' own records, and the series may have further members that aren't given here. A pair of members is compared in the methods that have both. The methods disagree on it if two put it in opposite orders, each by more than any stated margin, and it's otherwise too close to tell if one is within that margin. Signs are counted likewise. A percentage is null where the mean size is within the margin. Agreement between methods doesn't show that they're right.", "quantities": [{"quantity": "free electrons for each dopant, with holes negative", "methods_and_checks": ["Plane-wave PAW calculations in VASP 6.6.1 (our patched build) of ordered supercells with the undoped lattice, on r²SCAN's structures (with rVV10 in a layered host), with no spin–orbit coupling. Our own script unfolds their bands onto the host's."], "members": [{"member": "1.39% of the Zn sites (5.9×10²⁰ cm⁻³)", "note": "In r²SCAN, TASK and LAK it has a moment. In r²SCAN, TASK and LAK its effect on the Fermi level is uncertain.", "r²SCAN": 2.0, "LAK": 2.0}, {"member": "2.08% of the Zn sites (8.8×10²⁰ cm⁻³)", "note": "In r²SCAN, TASK and LAK it has a moment. In r²SCAN, TASK and LAK its effect on the Fermi level is uncertain.", "r²SCAN": 2.0, "LAK": 2.0}, {"member": "2.78% of the Zn sites (1.2×10²¹ cm⁻³)", "note": "In HSE06, r²SCAN, TASK and LAK it has a moment. In TASK its own states pin the Fermi level, so its carriers are a rough estimate, which is very sensitive to its bonds and the k-mesh. In HSE06, r²SCAN, TASK and LAK its effect on the Fermi level is uncertain. In TASK it mixes so much with the band that its mass is rough.", "HSE06": 2.0, "r²SCAN": 2.0, "LAK": 2.0}, {"member": "6.25% of the Zn sites (2.6×10²¹ cm⁻³)", "note": "It lowers its site's symmetry to the point group m. Another site or form lies close, and the other methods might prefer it. In HSE06, r²SCAN, TASK and LAK it has a moment. In TASK its own states pin the Fermi level, so its carriers are a rough estimate, which is very sensitive to its bonds and the k-mesh. In HSE06, r²SCAN, TASK and LAK its effect on the Fermi level is uncertain. In HSE06 a band edge isn't well defined.", "HSE06": 1.0, "r²SCAN": 1.0, "LAK": 1.0}]}, {"quantity": "the change in the gap between the host's band edges, at the undoped lattice, in eV", "methods_and_checks": ["Plane-wave PAW calculations in VASP 6.6.1 (our patched build) of ordered supercells with the undoped lattice, on r²SCAN's structures (with rVV10 in a layered host), with no spin–orbit coupling. Our own script unfolds their bands onto the host's. None of these functionals has the carriers' dynamical screening, which narrows a real doped crystal's gap, and only the hybrid has part of their exchange. The gap's narrowing by carriers missed our check: for Si in β-Ga₂O₃ and Zn in GaAs, HSE06 gave only about 12% of that inferred from measurements, and the meta-GGAs about 5%. For 11 isovalent dopants in tetrahedral hosts and In₂O₃, HSE06's change of gap, with the lattice free, always had the measured sign, and a median error of 0.02 eV, or 18% (15 to 34% in the meta-GGAs). It missed our check on the differences between one host's dopants. The array's shape matters. For 147 dopants in two shapes of cell, scaled to one concentration, r²SCAN's change of gap differed by a median of 0.012 eV (28% of it), and for one in ten by over 0.04 eV, or more than its own size. The edges are the host's own, at Γ and at Γ, and each is the mean of any states that the dopant splits, at one k-point of the cell. Its own states, a split-off one or another valley may lie further into the gap."], "members": [{"member": "1.39% of the Zn sites (5.9×10²⁰ cm⁻³)", "note": "In r²SCAN, TASK and LAK it has a moment. In r²SCAN, TASK and LAK its effect on the Fermi level is uncertain.", "r²SCAN": -0.017, "TASK": -0.05, "LAK": -0.008}, {"member": "2.08% of the Zn sites (8.8×10²⁰ cm⁻³)", "note": "In r²SCAN, TASK and LAK it has a moment. In r²SCAN, TASK and LAK its effect on the Fermi level is uncertain.", "r²SCAN": -0.028, "TASK": -0.071, "LAK": -0.013}, {"member": "2.78% of the Zn sites (1.2×10²¹ cm⁻³)", "note": "In HSE06, r²SCAN, TASK and LAK it has a moment. In TASK its own states pin the Fermi level, so its carriers are a rough estimate, which is very sensitive to its bonds and the k-mesh. In HSE06, r²SCAN, TASK and LAK its effect on the Fermi level is uncertain. In TASK it mixes so much with the band that its mass is rough.", "HSE06": -0.226, "r²SCAN": -0.049, "TASK": -0.09, "LAK": -0.027}, {"member": "6.25% of the Zn sites (2.6×10²¹ cm⁻³)", "note": "It lowers its site's symmetry to the point group m. Another site or form lies close, and the other methods might prefer it. In HSE06, r²SCAN, TASK and LAK it has a moment. In TASK its own states pin the Fermi level, so its carriers are a rough estimate, which is very sensitive to its bonds and the k-mesh. In HSE06, r²SCAN, TASK and LAK its effect on the Fermi level is uncertain. In HSE06 a band edge isn't well defined.", "r²SCAN": -0.066, "TASK": -0.071, "LAK": -0.016}], "agreement": {"margin": 0.01, "all methods": {"on_each_member's_sign": {"agree": 3, "disagree": 0, "too_close_to_tell": 1}, "on_each_pair's_order": {"agree": 2, "disagree": 1, "too_close_to_tell": 3}}, "TASK against r²SCAN": {"on_each_member's_sign": {"agree": 4, "disagree": 0}, "on_each_pair's_order": {"agree": 4, "disagree": 1, "too_close_to_tell": 1}, "mean_difference": -0.0305, "mean_absolute_difference_as_percent_of_the_mean_size": 76.2, "mean_absolute_difference_in_changes_between_members_as_percent_of_their_mean_size": 72.6}, "LAK against r²SCAN": {"on_each_member's_sign": {"agree": 3, "disagree": 0, "too_close_to_tell": 1}, "on_each_pair's_order": {"agree": 2, "disagree": 1, "too_close_to_tell": 3}, "mean_difference": 0.024, "mean_absolute_difference_as_percent_of_the_mean_size": 60.0, "mean_absolute_difference_in_changes_between_members_as_percent_of_their_mean_size": 77.4}}}, {"quantity": "the change in the gap once the lattice is free, in eV", "methods_and_checks": ["Plane-wave PAW calculations in VASP 6.6.1 (our patched build) of ordered supercells with the undoped lattice, on r²SCAN's structures (with rVV10 in a layered host), with no spin–orbit coupling. Our own script unfolds their bands onto the host's. None of these functionals has the carriers' dynamical screening, which narrows a real doped crystal's gap, and only the hybrid has part of their exchange. The gap's narrowing by carriers missed our check: for Si in β-Ga₂O₃ and Zn in GaAs, HSE06 gave only about 12% of that inferred from measurements, and the meta-GGAs about 5%. For 11 isovalent dopants in tetrahedral hosts and In₂O₃, HSE06's change of gap, with the lattice free, always had the measured sign, and a median error of 0.02 eV, or 18% (15 to 34% in the meta-GGAs). It missed our check on the differences between one host's dopants. The array's shape matters. For 147 dopants in two shapes of cell, scaled to one concentration, r²SCAN's change of gap differed by a median of 0.012 eV (28% of it), and for one in ten by over 0.04 eV, or more than its own size. The edges are the host's own, at Γ and at Γ, and each is the mean of any states that the dopant splits, at one k-point of the cell. Its own states, a split-off one or another valley may lie further into the gap. To that is added the undoped host's change of gap, in r²SCAN, under the strain that would free the doped cell."], "members": [{"member": "1.39% of the Zn sites (5.9×10²⁰ cm⁻³)", "note": "In r²SCAN, TASK and LAK it has a moment. In r²SCAN, TASK and LAK its effect on the Fermi level is uncertain.", "r²SCAN": -0.02, "TASK": -0.053, "LAK": -0.01}, {"member": "2.08% of the Zn sites (8.8×10²⁰ cm⁻³)", "note": "In r²SCAN, TASK and LAK it has a moment. In r²SCAN, TASK and LAK its effect on the Fermi level is uncertain.", "r²SCAN": -0.036, "TASK": -0.079, "LAK": -0.021}, {"member": "2.78% of the Zn sites (1.2×10²¹ cm⁻³)", "note": "In HSE06, r²SCAN, TASK and LAK it has a moment. In TASK its own states pin the Fermi level, so its carriers are a rough estimate, which is very sensitive to its bonds and the k-mesh. In HSE06, r²SCAN, TASK and LAK its effect on the Fermi level is uncertain. In TASK it mixes so much with the band that its mass is rough.", "HSE06": -0.236, "r²SCAN": -0.058, "TASK": -0.1, "LAK": -0.037}, {"member": "6.25% of the Zn sites (2.6×10²¹ cm⁻³)", "note": "It lowers its site's symmetry to the point group m. Another site or form lies close, and the other methods might prefer it. In HSE06, r²SCAN, TASK and LAK it has a moment. In TASK its own states pin the Fermi level, so its carriers are a rough estimate, which is very sensitive to its bonds and the k-mesh. In HSE06, r²SCAN, TASK and LAK its effect on the Fermi level is uncertain. In HSE06 a band edge isn't well defined.", "r²SCAN": -0.057, "TASK": -0.062, "LAK": -0.007}], "agreement": {"margin": 0.01, "all methods": {"on_each_member's_sign": {"agree": 2, "disagree": 0, "too_close_to_tell": 2}, "on_each_pair's_order": {"agree": 3, "disagree": 1, "too_close_to_tell": 2}}, "TASK against r²SCAN": {"on_each_member's_sign": {"agree": 4, "disagree": 0}, "on_each_pair's_order": {"agree": 3, "disagree": 1, "too_close_to_tell": 2}, "mean_difference": -0.0307, "mean_absolute_difference_as_percent_of_the_mean_size": 71.9, "mean_absolute_difference_in_changes_between_members_as_percent_of_their_mean_size": 91.1}, "LAK against r²SCAN": {"on_each_member's_sign": {"agree": 2, "disagree": 0, "too_close_to_tell": 2}, "on_each_pair's_order": {"agree": 3, "disagree": 1, "too_close_to_tell": 2}, "mean_difference": 0.024, "mean_absolute_difference_as_percent_of_the_mean_size": 56.1, "mean_absolute_difference_in_changes_between_members_as_percent_of_their_mean_size": 93.3}}}, {"quantity": "the Fermi level's depth into the conduction band, in eV", "methods_and_checks": ["Plane-wave PAW calculations in VASP 6.6.1 (our patched build) of ordered supercells with the undoped lattice, on r²SCAN's structures (with rVV10 in a layered host), with no spin–orbit coupling. Our own script unfolds their bands onto the host's. The rise of the absorption edge, or of the Fermi level over the valence edge, missed our check: for 10 donors in oxides and GaN, HSE06's was always above the measured one, by a median of 0.24 eV, or 82%, and the meta-GGAs' by 0.23 to 0.29 eV. It had the right order in 39 of the 41 pairs of one lab's samples that differ by over 0.05 eV. Between two shapes of cell, for 120 donors and acceptors in r²SCAN, the dopant's effect on the Fermi level differed by a median of 0.006 eV (2% of its depth), and for one in ten by over 0.04 eV (9%). Its effect on the mass differed by under 4% of the mass for nine in ten."], "members": [{"member": "1.39% of the Zn sites (5.9×10²⁰ cm⁻³)", "note": "In r²SCAN, TASK and LAK it has a moment. In r²SCAN, TASK and LAK its effect on the Fermi level is uncertain.", "r²SCAN": 1.199, "TASK": 1.127, "LAK": 1.162}, {"member": "2.08% of the Zn sites (8.8×10²⁰ cm⁻³)", "note": "In r²SCAN, TASK and LAK it has a moment. In r²SCAN, TASK and LAK its effect on the Fermi level is uncertain.", "r²SCAN": 1.441, "TASK": 1.38, "LAK": 1.403}, {"member": "2.78% of the Zn sites (1.2×10²¹ cm⁻³)", "note": "In HSE06, r²SCAN, TASK and LAK it has a moment. In TASK its own states pin the Fermi level, so its carriers are a rough estimate, which is very sensitive to its bonds and the k-mesh. In HSE06, r²SCAN, TASK and LAK its effect on the Fermi level is uncertain. In TASK it mixes so much with the band that its mass is rough.", "HSE06": 1.697, "r²SCAN": 1.627, "TASK": 1.45, "LAK": 1.589}, {"member": "6.25% of the Zn sites (2.6×10²¹ cm⁻³)", "note": "It lowers its site's symmetry to the point group m. Another site or form lies close, and the other methods might prefer it. In HSE06, r²SCAN, TASK and LAK it has a moment. In TASK its own states pin the Fermi level, so its carriers are a rough estimate, which is very sensitive to its bonds and the k-mesh. In HSE06, r²SCAN, TASK and LAK its effect on the Fermi level is uncertain. In HSE06 a band edge isn't well defined.", "r²SCAN": 1.712, "TASK": 1.49, "LAK": 1.638}], "agreement": {"margin": 0.03, "all methods": {"on_each_member's_sign": {"agree": 4, "disagree": 0}, "on_each_pair's_order": {"agree": 6, "disagree": 0}}, "TASK against r²SCAN": {"on_each_member's_sign": {"agree": 4, "disagree": 0}, "on_each_pair's_order": {"agree": 6, "disagree": 0}, "mean_difference": -0.133, "mean_absolute_difference_as_percent_of_the_mean_size": 8.9, "mean_absolute_difference_in_changes_between_members_as_percent_of_their_mean_size": 34.1}, "LAK against r²SCAN": {"on_each_member's_sign": {"agree": 4, "disagree": 0}, "on_each_pair's_order": {"agree": 6, "disagree": 0}, "mean_difference": -0.0468, "mean_absolute_difference_as_percent_of_the_mean_size": 3.1, "mean_absolute_difference_in_changes_between_members_as_percent_of_their_mean_size": 6.4}}}, {"quantity": "the electrons' optical mass, in free electron masses", "methods_and_checks": ["Plane-wave PAW calculations in VASP 6.6.1 (our patched build) of ordered supercells with the undoped lattice, on r²SCAN's structures (with rVV10 in a layered host), with no spin–orbit coupling. Our own script unfolds their bands onto the host's. The masses missed our check against measured plasma energies: for 10 pairs of host and dopant, HSE06's median error was 32%, and the meta-GGAs' 19 to 34%. In HSE06, Mo in In₂O₃ got no mass, and counts as a miss. P in Ge was within 1%, Sn in In₂O₃ about 10% too light, C in GaAs 45% too heavy, and Nb in SrTiO₃ 65% too light. Two labs' masses for Al in ZnO themselves differ by a factor of 1.8. Between two shapes of cell, for 120 donors and acceptors in r²SCAN, the dopant's effect on the Fermi level differed by a median of 0.006 eV (2% of its depth), and for one in ten by over 0.04 eV (9%). Its effect on the mass differed by under 4% of the mass for nine in ten."], "members": [{"member": "1.39% of the Zn sites (5.9×10²⁰ cm⁻³)", "note": "In r²SCAN, TASK and LAK it has a moment. In r²SCAN, TASK and LAK its effect on the Fermi level is uncertain.", "r²SCAN": 0.48, "TASK": 0.477, "LAK": 0.48}, {"member": "2.08% of the Zn sites (8.8×10²⁰ cm⁻³)", "note": "In r²SCAN, TASK and LAK it has a moment. In r²SCAN, TASK and LAK its effect on the Fermi level is uncertain.", "r²SCAN": 0.542, "TASK": 0.535, "LAK": 0.542}, {"member": "2.78% of the Zn sites (1.2×10²¹ cm⁻³)", "note": "In HSE06, r²SCAN, TASK and LAK it has a moment. In TASK its own states pin the Fermi level, so its carriers are a rough estimate, which is very sensitive to its bonds and the k-mesh. In HSE06, r²SCAN, TASK and LAK its effect on the Fermi level is uncertain. In TASK it mixes so much with the band that its mass is rough.", "HSE06": 0.543, "r²SCAN": 0.605, "TASK": 0.601, "LAK": 0.606}, {"member": "6.25% of the Zn sites (2.6×10²¹ cm⁻³)", "note": "It lowers its site's symmetry to the point group m. Another site or form lies close, and the other methods might prefer it. In HSE06, r²SCAN, TASK and LAK it has a moment. In TASK its own states pin the Fermi level, so its carriers are a rough estimate, which is very sensitive to its bonds and the k-mesh. In HSE06, r²SCAN, TASK and LAK its effect on the Fermi level is uncertain. In HSE06 a band edge isn't well defined.", "HSE06": 0.603, "r²SCAN": 0.704, "LAK": 0.691}], "agreement": {"margin": 0.05, "all methods": {"on_each_member's_sign": {"agree": 4, "disagree": 0}, "on_each_pair's_order": {"agree": 6, "disagree": 0}}, "LAK against r²SCAN": {"on_each_member's_sign": {"agree": 4, "disagree": 0}, "on_each_pair's_order": {"agree": 6, "disagree": 0}, "mean_difference": -0.003, "mean_absolute_difference_as_percent_of_the_mean_size": 0.6, "mean_absolute_difference_in_changes_between_members_as_percent_of_their_mean_size": 5.7}, "TASK against r²SCAN": {"on_each_member's_sign": {"agree": 3, "disagree": 0}, "on_each_pair's_order": {"agree": 3, "disagree": 0}, "mean_difference": -0.00467, "mean_absolute_difference_as_percent_of_the_mean_size": 0.9, "mean_absolute_difference_in_changes_between_members_as_percent_of_their_mean_size": 3.2}, "HSE06 against r²SCAN": {"on_each_member's_sign": {"agree": 2, "disagree": 0}, "on_each_pair's_order": {"agree": 1, "disagree": 0}, "mean_difference": -0.0815, "mean_absolute_difference_as_percent_of_the_mean_size": 12.5, "mean_absolute_difference_in_changes_between_members_as_percent_of_their_mean_size": 39.4}}}, {"quantity": "the electrons' optical mass over that of the undoped host's rigid bands with as many, less one, in %", "methods_and_checks": ["Plane-wave PAW calculations in VASP 6.6.1 (our patched build) of ordered supercells with the undoped lattice, on r²SCAN's structures (with rVV10 in a layered host), with no spin–orbit coupling. Our own script unfolds their bands onto the host's. Between two shapes of cell, for 120 donors and acceptors in r²SCAN, the dopant's effect on the Fermi level differed by a median of 0.006 eV (2% of its depth), and for one in ten by over 0.04 eV (9%). Its effect on the mass differed by under 4% of the mass for nine in ten."], "members": [{"member": "1.39% of the Zn sites (5.9×10²⁰ cm⁻³)", "note": "In r²SCAN, TASK and LAK it has a moment. In r²SCAN, TASK and LAK its effect on the Fermi level is uncertain.", "r²SCAN": 2.0, "TASK": 4.0, "LAK": 2.0}, {"member": "2.08% of the Zn sites (8.8×10²⁰ cm⁻³)", "note": "In r²SCAN, TASK and LAK it has a moment. In r²SCAN, TASK and LAK its effect on the Fermi level is uncertain.", "r²SCAN": 4.0, "TASK": 6.0, "LAK": 4.0}, {"member": "2.78% of the Zn sites (1.2×10²¹ cm⁻³)", "note": "In HSE06, r²SCAN, TASK and LAK it has a moment. In TASK its own states pin the Fermi level, so its carriers are a rough estimate, which is very sensitive to its bonds and the k-mesh. In HSE06, r²SCAN, TASK and LAK its effect on the Fermi level is uncertain. In TASK it mixes so much with the band that its mass is rough.", "HSE06": 2.0, "r²SCAN": 7.0, "TASK": 15.0, "LAK": 8.0}, {"member": "6.25% of the Zn sites (2.6×10²¹ cm⁻³)", "note": "It lowers its site's symmetry to the point group m. Another site or form lies close, and the other methods might prefer it. In HSE06, r²SCAN, TASK and LAK it has a moment. In TASK its own states pin the Fermi level, so its carriers are a rough estimate, which is very sensitive to its bonds and the k-mesh. In HSE06, r²SCAN, TASK and LAK its effect on the Fermi level is uncertain. In HSE06 a band edge isn't well defined.", "HSE06": 9.0, "r²SCAN": 21.0, "LAK": 19.0}], "agreement": {"margin": 8.0, "all methods": {"on_each_member's_sign": {"agree": 1, "disagree": 0, "too_close_to_tell": 3}, "on_each_pair's_order": {"agree": 2, "disagree": 0, "too_close_to_tell": 4}}, "LAK against r²SCAN": {"on_each_member's_sign": {"agree": 1, "disagree": 0, "too_close_to_tell": 3}, "on_each_pair's_order": {"agree": 3, "disagree": 0, "too_close_to_tell": 3}, "mean_difference": -0.25, "mean_absolute_difference_as_percent_of_the_mean_size": 8.8, "mean_absolute_difference_in_changes_between_members_as_percent_of_their_mean_size": 15.0}, "TASK against r²SCAN": {"on_each_member's_sign": {"agree": 0, "disagree": 0, "too_close_to_tell": 3}, "on_each_pair's_order": {"agree": 0, "disagree": 0, "too_close_to_tell": 3}, "mean_difference": 4.0, "mean_absolute_difference_as_percent_of_the_mean_size": null, "mean_absolute_difference_in_changes_between_members_as_percent_of_their_mean_size": null}, "HSE06 against r²SCAN": {"on_each_member's_sign": {"agree": 1, "disagree": 0, "too_close_to_tell": 1}, "on_each_pair's_order": {"agree": 0, "disagree": 0, "too_close_to_tell": 1}, "mean_difference": -8.5, "mean_absolute_difference_as_percent_of_the_mean_size": 60.7, "mean_absolute_difference_in_changes_between_members_as_percent_of_their_mean_size": 50.0}}}, {"quantity": "the rise of the vertical absorption edge with electrons, at the undoped lattice, in eV", "methods_and_checks": ["Plane-wave PAW calculations in VASP 6.6.1 (our patched build) of ordered supercells with the undoped lattice, on r²SCAN's structures (with rVV10 in a layered host), with no spin–orbit coupling. Our own script unfolds their bands onto the host's. None of these functionals has the carriers' dynamical screening, which narrows a real doped crystal's gap, and only the hybrid has part of their exchange. The rise of the absorption edge, or of the Fermi level over the valence edge, missed our check: for 10 donors in oxides and GaN, HSE06's was always above the measured one, by a median of 0.24 eV, or 82%, and the meta-GGAs' by 0.23 to 0.29 eV. It had the right order in 39 of the 41 pairs of one lab's samples that differ by over 0.05 eV."], "members": [{"member": "1.39% of the Zn sites (5.9×10²⁰ cm⁻³)", "note": "In r²SCAN, TASK and LAK it has a moment. In r²SCAN, TASK and LAK its effect on the Fermi level is uncertain.", "r²SCAN": 1.314, "TASK": 1.212, "LAK": 1.287}, {"member": "2.08% of the Zn sites (8.8×10²⁰ cm⁻³)", "note": "In r²SCAN, TASK and LAK it has a moment. In r²SCAN, TASK and LAK its effect on the Fermi level is uncertain.", "r²SCAN": 1.584, "TASK": 1.483, "LAK": 1.561}, {"member": "2.78% of the Zn sites (1.2×10²¹ cm⁻³)", "note": "In HSE06, r²SCAN, TASK and LAK it has a moment. In TASK its own states pin the Fermi level, so its carriers are a rough estimate, which is very sensitive to its bonds and the k-mesh. In HSE06, r²SCAN, TASK and LAK its effect on the Fermi level is uncertain. In TASK it mixes so much with the band that its mass is rough.", "HSE06": 1.649, "r²SCAN": 1.783, "TASK": 1.544, "LAK": 1.766}, {"member": "6.25% of the Zn sites (2.6×10²¹ cm⁻³)", "note": "It lowers its site's symmetry to the point group m. Another site or form lies close, and the other methods might prefer it. In HSE06, r²SCAN, TASK and LAK it has a moment. In TASK its own states pin the Fermi level, so its carriers are a rough estimate, which is very sensitive to its bonds and the k-mesh. In HSE06, r²SCAN, TASK and LAK its effect on the Fermi level is uncertain. In HSE06 a band edge isn't well defined.", "HSE06": 1.684, "r²SCAN": 1.859, "TASK": 1.584, "LAK": 1.834}], "agreement": {"margin": 0.03, "all methods": {"on_each_member's_sign": {"agree": 4, "disagree": 0}, "on_each_pair's_order": {"agree": 6, "disagree": 0}}, "TASK against r²SCAN": {"on_each_member's_sign": {"agree": 4, "disagree": 0}, "on_each_pair's_order": {"agree": 6, "disagree": 0}, "mean_difference": -0.179, "mean_absolute_difference_as_percent_of_the_mean_size": 11.0, "mean_absolute_difference_in_changes_between_members_as_percent_of_their_mean_size": 35.9}, "LAK against r²SCAN": {"on_each_member's_sign": {"agree": 4, "disagree": 0}, "on_each_pair's_order": {"agree": 6, "disagree": 0}, "mean_difference": -0.023, "mean_absolute_difference_as_percent_of_the_mean_size": 1.4, "mean_absolute_difference_in_changes_between_members_as_percent_of_their_mean_size": 1.7}, "HSE06 against r²SCAN": {"on_each_member's_sign": {"agree": 2, "disagree": 0}, "on_each_pair's_order": {"agree": 1, "disagree": 0}, "mean_difference": -0.154, "mean_absolute_difference_as_percent_of_the_mean_size": 8.5, "mean_absolute_difference_in_changes_between_members_as_percent_of_their_mean_size": 53.9}}}, {"quantity": "the lattice's mean linear strain over the dopants' density, in Å³", "methods_and_checks": ["r²SCAN in VASP 6.6.1 (our patched build): the stress of an ordered supercell, relaxed at the undoped lattice, over the host's stiffness. Against measured lattices, for 17 dopants in Si, Ge, diamond, GaAs, GaSb and two oxides, the median error in the strain over the dopants' density was 0.25 Å³, or 9%, with every sign right, which passed our check. In those oxides, Nb's in SrTiO₃ was 1% too large, and Sn's in In₂O₃ 37% too small. It has no layered host."], "members": [{"member": "1.39% of the Zn sites (5.9×10²⁰ cm⁻³)", "note": "In r²SCAN, TASK and LAK it has a moment. In r²SCAN, TASK and LAK its effect on the Fermi level is uncertain.", "r²SCAN": 3.48}, {"member": "2.08% of the Zn sites (8.8×10²⁰ cm⁻³)", "note": "In r²SCAN, TASK and LAK it has a moment. In r²SCAN, TASK and LAK its effect on the Fermi level is uncertain.", "r²SCAN": 3.62}, {"member": "2.78% of the Zn sites (1.2×10²¹ cm⁻³)", "note": "In HSE06, r²SCAN, TASK and LAK it has a moment. In TASK its own states pin the Fermi level, so its carriers are a rough estimate, which is very sensitive to its bonds and the k-mesh. In HSE06, r²SCAN, TASK and LAK its effect on the Fermi level is uncertain. In TASK it mixes so much with the band that its mass is rough.", "r²SCAN": 3.63}, {"member": "6.25% of the Zn sites (2.6×10²¹ cm⁻³)", "note": "It lowers its site's symmetry to the point group m. Another site or form lies close, and the other methods might prefer it. In HSE06, r²SCAN, TASK and LAK it has a moment. In TASK its own states pin the Fermi level, so its carriers are a rough estimate, which is very sensitive to its bonds and the k-mesh. In HSE06, r²SCAN, TASK and LAK its effect on the Fermi level is uncertain. In HSE06 a band edge isn't well defined.", "r²SCAN": 2.13}]}]}